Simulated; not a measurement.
{"series": "Guests making the same hops into vacancies of amorphous Ni₆₀Nb₄₀: hop 1, between sites of Nb", "what_changes": "the guest", "about": "These values are gathered from the members' own records, and the series may have further members that aren't given here. A pair of members is compared in the methods that have both. The methods disagree on it if two put it in opposite orders, each by more than any stated margin, and it's otherwise too close to tell if one is within that margin. Signs are counted likewise. A percentage is null where the mean size is within the margin. Agreement between methods doesn't show that they're right.", "quantities": [{"quantity": "the energy of putting the guest on that site, against both elements, in eV", "methods_and_checks": ["Plane-wave PAW DFT, on paths that a learned potential proposed, in cells of 100 to 120 atoms that learned potentials quenched. The other methods are single points on them, and PBEsol's and RPBE's are scaled to their own volumes. This missed its check. In 14 cases in glasses of metals alone, changes between guests in the main method's mean activation over the host's own atom were set against those in measured activation energies of diffusion (Hahn et al., 1987; Dörner and Mehrer, 1991; Sharma et al., 1994; Faupel et al., 2003). They were off by a mean of 0.28 eV, or 99% of their measured size, and 3 of the 6 over 0.3 eV had the right sign. No barrier, binding, substitution energy or vacancy's energy was checked by itself. Sites differ, and one guest's barriers in one host scatter by a median 60% of their mean."], "members": [{"member": "Li", "r²SCAN": 0.95, "PBEsol": 0.94, "RPBE": 0.84}, {"member": "Be", "r²SCAN": 0.86, "PBEsol": 0.87, "RPBE": 0.85}, {"member": "B", "r²SCAN": 1.43, "PBEsol": 1.53, "RPBE": 1.52}, {"member": "Na", "r²SCAN": 2.22, "PBEsol": 2.3, "RPBE": 2.19}, {"member": "Mg", "r²SCAN": 0.4, "PBEsol": 0.39, "RPBE": 0.33}, {"member": "Al", "r²SCAN": -0.56, "PBEsol": -0.52, "RPBE": -0.5}, {"member": "Si", "r²SCAN": -0.41, "PBEsol": -0.57, "RPBE": -0.35}, {"member": "P", "r²SCAN": -0.51, "PBEsol": -0.57, "RPBE": -0.29}, {"member": "K", "r²SCAN": 4.53, "PBEsol": 4.4, "RPBE": 4.51}, {"member": "Ti", "r²SCAN": -0.26, "PBEsol": -0.26, "RPBE": -0.24}, {"member": "V", "r²SCAN": 0.25, "PBEsol": 0.45, "RPBE": 0.38}, {"member": "Cr"}, {"member": "Mn"}, {"member": "Fe"}, {"member": "Co"}, {"member": "Ni", "r²SCAN": 0.43, "PBEsol": 0.33, "RPBE": 0.3}, {"member": "Cu", "r²SCAN": 0.66, "PBEsol": 0.63, "RPBE": 0.57}, {"member": "Zn", "r²SCAN": 0.21, "PBEsol": 0.22, "RPBE": 0.22}, {"member": "Ga", "r²SCAN": -0.31, "PBEsol": -0.34, "RPBE": -0.24}, {"member": "Ge", "r²SCAN": -0.24, "PBEsol": -0.39, "RPBE": -0.19}, {"member": "Y", "r²SCAN": 0.5, "PBEsol": 0.36, "RPBE": 0.35}, {"member": "Zr", "r²SCAN": -0.28, "PBEsol": -0.33, "RPBE": -0.32}, {"member": "Mo", "r²SCAN": 0.35, "PBEsol": 0.33, "RPBE": 0.34}, {"member": "Ru", "r²SCAN": -0.09, "PBEsol": -0.03, "RPBE": -0.04}, {"member": "Rh", "r²SCAN": -0.55, "PBEsol": -0.52, "RPBE": -0.51}, {"member": "Ag", "r²SCAN": 0.8, "PBEsol": 0.65, "RPBE": 0.74}, {"member": "In", "r²SCAN": 0.01, "PBEsol": 0.04, "RPBE": 0.2}, {"member": "Sn", "r²SCAN": -0.31, "PBEsol": -0.31, "RPBE": -0.18}, {"member": "Sb", "r²SCAN": -0.22, "PBEsol": -0.32, "RPBE": -0.12}, {"member": "La", "r²SCAN": 1.53, "PBEsol": 1.29, "RPBE": 1.29}, {"member": "Hf", "r²SCAN": -0.4, "PBEsol": -0.43, "RPBE": -0.41}, {"member": "Ta", "r²SCAN": -0.05, "PBEsol": -0.06, "RPBE": -0.06}, {"member": "W", "r²SCAN": 0.52, "PBEsol": 0.46, "RPBE": 0.5}, {"member": "Re", "r²SCAN": 0.15, "PBEsol": 0.22, "RPBE": 0.24}, {"member": "Ir", "r²SCAN": -0.79, "PBEsol": -0.69, "RPBE": -0.67}, {"member": "Pt", "r²SCAN": -1.06, "PBEsol": -1.02, "RPBE": -0.96}, {"member": "Au", "r²SCAN": -0.07, "PBEsol": -0.17, "RPBE": -0.06}, {"member": "Bi", "r²SCAN": 0.82, "PBEsol": 0.65, "RPBE": 0.84}]}, {"quantity": "the guest's binding to the vacancy, positive where they attract, in eV", "methods_and_checks": ["Plane-wave PAW DFT, on paths that a learned potential proposed, in cells of 100 to 120 atoms that learned potentials quenched. The other methods are single points on them, and PBEsol's and RPBE's are scaled to their own volumes. This missed its check. In 14 cases in glasses of metals alone, changes between guests in the main method's mean activation over the host's own atom were set against those in measured activation energies of diffusion (Hahn et al., 1987; Dörner and Mehrer, 1991; Sharma et al., 1994; Faupel et al., 2003). They were off by a mean of 0.28 eV, or 99% of their measured size, and 3 of the 6 over 0.3 eV had the right sign. No barrier, binding, substitution energy or vacancy's energy was checked by itself. Sites differ, and one guest's barriers in one host scatter by a median 60% of their mean."], "members": [{"member": "Li", "r²SCAN": 0.03, "PBEsol": 0.02, "RPBE": 0.06}, {"member": "Be", "note": "The vacancy didn't stay open beside this guest."}, {"member": "B", "note": "The vacancy didn't stay open beside this guest."}, {"member": "Na", "note": "The guest's places with and without the vacancy are 2.6 Å apart, so the difference between two sites would count as binding."}, {"member": "Mg", "r²SCAN": 0.11, "PBEsol": 0.12, "RPBE": 0.14}, {"member": "Al", "r²SCAN": -0.02, "PBEsol": -0.02, "RPBE": 0.01}, {"member": "Si", "note": "The vacancy didn't stay open beside this guest."}, {"member": "P", "note": "Its record lists a doubt.", "r²SCAN": 0.08, "PBEsol": 0.0, "RPBE": 0.06}, {"member": "K", "note": "The guest's places with and without the vacancy are 1.3 Å apart, so the difference between two sites might count as binding."}, {"member": "Ti", "r²SCAN": 0.04, "PBEsol": 0.04, "RPBE": 0.05}, {"member": "V", "r²SCAN": -0.1, "PBEsol": -0.11, "RPBE": -0.07}, {"member": "Cr"}, {"member": "Mn"}, {"member": "Fe"}, {"member": "Co"}, {"member": "Ni", "note": "The vacancy didn't stay open beside this guest."}, {"member": "Cu", "note": "The vacancy didn't stay open beside this guest."}, {"member": "Zn", "r²SCAN": -0.03, "PBEsol": -0.05, "RPBE": 0.01}, {"member": "Ga", "note": "The vacancy didn't stay open beside this guest."}, {"member": "Ge", "note": "The vacancy didn't stay open beside this guest."}, {"member": "Y", "note": "The guest's places with and without the vacancy are 2.5 Å apart, so the difference between two sites would count as binding."}, {"member": "Zr", "r²SCAN": 0.22, "PBEsol": 0.23, "RPBE": 0.21}, {"member": "Mo", "note": "Its record lists a doubt.", "r²SCAN": -0.18, "PBEsol": -0.2, "RPBE": -0.18}, {"member": "Ru", "note": "The vacancy didn't stay open beside this guest."}, {"member": "Rh", "note": "The vacancy didn't stay open beside this guest."}, {"member": "Ag", "r²SCAN": 0.05, "PBEsol": 0.02, "RPBE": 0.08}, {"member": "In", "r²SCAN": 0.19, "PBEsol": 0.18, "RPBE": 0.2}, {"member": "Sn", "note": "Beside the vacancy the guest led to an arrangement that is lower for the host's own atom too, and that gain would count as binding."}, {"member": "Sb", "note": "The vacancy didn't stay open beside this guest."}, {"member": "La", "note": "The guest's places with and without the vacancy are 1.6 Å apart, so the difference between two sites might count as binding."}, {"member": "Hf", "r²SCAN": 0.18, "PBEsol": 0.19, "RPBE": 0.19}, {"member": "Ta", "r²SCAN": 0.0, "PBEsol": 0.01, "RPBE": 0.01}, {"member": "W", "r²SCAN": -0.18, "PBEsol": -0.18, "RPBE": -0.16}, {"member": "Re", "note": "The vacancy didn't stay open beside this guest."}, {"member": "Ir", "note": "The vacancy didn't stay open beside this guest."}, {"member": "Pt", "note": "The vacancy didn't stay open beside this guest."}, {"member": "Au", "r²SCAN": 0.03, "PBEsol": 0.01, "RPBE": 0.06}, {"member": "Bi", "note": "Beside the vacancy the guest led to an arrangement that is lower for the host's own atom too, and that gain would count as binding."}], "agreement": {"margin": 0.05, "all methods": {"on_each_member's_sign": {"agree": 7, "disagree": 0, "too_close_to_tell": 8}, "on_each_pair's_order": {"agree": 72, "disagree": 0, "too_close_to_tell": 33}}, "PBEsol against r²SCAN": {"on_each_member's_sign": {"agree": 7, "disagree": 0, "too_close_to_tell": 8}, "on_each_pair's_order": {"agree": 77, "disagree": 0, "too_close_to_tell": 28}, "mean_difference": -0.0107, "mean_absolute_difference_as_percent_of_the_mean_size": 16.7, "mean_absolute_difference_in_changes_between_members_as_percent_of_their_mean_size": 16.6}, "RPBE against r²SCAN": {"on_each_member's_sign": {"agree": 8, "disagree": 0, "too_close_to_tell": 7}, "on_each_pair's_order": {"agree": 73, "disagree": 0, "too_close_to_tell": 32}, "mean_difference": 0.0167, "mean_absolute_difference_as_percent_of_the_mean_size": 21.5, "mean_absolute_difference_in_changes_between_members_as_percent_of_their_mean_size": 13.7}}}, {"quantity": "the hop's barrier, in eV", "methods_and_checks": ["Plane-wave PAW DFT, on paths that a learned potential proposed, in cells of 100 to 120 atoms that learned potentials quenched. The other methods are single points on them, and PBEsol's and RPBE's are scaled to their own volumes. This missed its check. In 14 cases in glasses of metals alone, changes between guests in the main method's mean activation over the host's own atom were set against those in measured activation energies of diffusion (Hahn et al., 1987; Dörner and Mehrer, 1991; Sharma et al., 1994; Faupel et al., 2003). They were off by a mean of 0.28 eV, or 99% of their measured size, and 3 of the 6 over 0.3 eV had the right sign. No barrier, binding, substitution energy or vacancy's energy was checked by itself. Sites differ, and one guest's barriers in one host scatter by a median 60% of their mean."], "members": [{"member": "Li", "r²SCAN": 0.24, "PBEsol": 0.32, "RPBE": 0.31}, {"member": "Be", "note": "Beside this guest, a host atom (Nb) moved into the vacancy, so the guest doesn't make this hop."}, {"member": "B", "note": "Beside this guest, a host atom (Nb) moved into the vacancy, so the guest doesn't make this hop."}, {"member": "Na", "note": "From both sites the guest relaxed to within 1 Å of one place, so it makes no hop between them."}, {"member": "Mg", "r²SCAN": 0.31, "PBEsol": 0.35, "RPBE": 0.38}, {"member": "Al", "r²SCAN": 0.49, "PBEsol": 0.5, "RPBE": 0.54}, {"member": "Si", "note": "Beside this guest, a host atom (Nb) moved into the vacancy, so the guest doesn't make this hop."}, {"member": "P", "note": "Its record lists a doubt.", "r²SCAN": 0.27, "PBEsol": 0.29, "RPBE": 0.35}, {"member": "K", "note": "From both sites the guest relaxed to within 1 Å of one place, so it makes no hop between them."}, {"member": "Ti", "r²SCAN": 0.58, "PBEsol": 0.63, "RPBE": 0.65}, {"member": "V", "r²SCAN": 0.86, "PBEsol": 0.99, "RPBE": 0.94}, {"member": "Cr"}, {"member": "Mn"}, {"member": "Fe"}, {"member": "Co"}, {"member": "Ni", "note": "Beside this guest, a host atom (Nb) moved into the vacancy, so the guest doesn't make this hop."}, {"member": "Cu", "note": "Beside this guest, a host atom (Ni) moved into the vacancy, so the guest doesn't make this hop."}, {"member": "Zn", "r²SCAN": 0.45, "PBEsol": 0.5, "RPBE": 0.5}, {"member": "Ga", "note": "Beside this guest, a host atom (Nb) moved into the vacancy, so the guest doesn't make this hop."}, {"member": "Ge", "note": "Beside this guest, a host atom (Nb) moved into the vacancy, so the guest doesn't make this hop."}, {"member": "Y", "note": "From both sites the guest relaxed to within 1 Å of one place, so it makes no hop between them."}, {"member": "Zr", "r²SCAN": 0.21, "PBEsol": 0.31, "RPBE": 0.35}, {"member": "Nb", "r²SCAN": 0.83, "PBEsol": 0.89, "RPBE": 0.91}, {"member": "Mo", "note": "Its record lists a doubt.", "r²SCAN": 1.33, "PBEsol": 1.33, "RPBE": 1.33}, {"member": "Ru", "note": "Beside this guest, a host atom (Ni) moved into the vacancy, so the guest doesn't make this hop."}, {"member": "Rh", "note": "Beside this guest, a host atom (Ni) moved into the vacancy, so the guest doesn't make this hop."}, {"member": "Ag", "r²SCAN": 0.72, "PBEsol": 0.84, "RPBE": 0.75}, {"member": "In", "r²SCAN": 0.43, "PBEsol": 0.47, "RPBE": 0.46}, {"member": "Sn", "r²SCAN": 0.52, "PBEsol": 0.43, "RPBE": 0.42}, {"member": "Sb", "note": "Beside this guest, a host atom (Nb) moved into the vacancy, so the guest doesn't make this hop."}, {"member": "La", "note": "From both sites the guest relaxed to within 1 Å of one place, so it makes no hop between them."}, {"member": "Hf", "r²SCAN": 0.4, "PBEsol": 0.47, "RPBE": 0.51}, {"member": "Ta", "r²SCAN": 0.98, "PBEsol": 1.03, "RPBE": 1.06}, {"member": "W", "r²SCAN": 1.51, "PBEsol": 1.51, "RPBE": 1.53}, {"member": "Re", "note": "Beside this guest, a host atom (Nb) moved into the vacancy, so the guest doesn't make this hop."}, {"member": "Ir", "note": "Beside this guest, a host atom (Ni) moved into the vacancy, so the guest doesn't make this hop."}, {"member": "Pt", "note": "Beside this guest, a host atom (Ni) moved into the vacancy, so the guest doesn't make this hop."}, {"member": "Au", "r²SCAN": 0.96, "PBEsol": 1.07, "RPBE": 0.97}, {"member": "Bi", "r²SCAN": 0.4, "PBEsol": 0.33, "RPBE": 0.32}], "agreement": {"margin": 0.05, "all methods": {"on_each_member's_sign": {"agree": 18, "disagree": 0}, "on_each_pair's_order": {"agree": 124, "disagree": 3, "too_close_to_tell": 26}}, "PBEsol against r²SCAN": {"on_each_member's_sign": {"agree": 18, "disagree": 0}, "on_each_pair's_order": {"agree": 126, "disagree": 1, "too_close_to_tell": 26}, "mean_difference": 0.0428, "mean_absolute_difference_as_percent_of_the_mean_size": 9.5, "mean_absolute_difference_in_changes_between_members_as_percent_of_their_mean_size": 16.0}, "RPBE against r²SCAN": {"on_each_member's_sign": {"agree": 18, "disagree": 0}, "on_each_pair's_order": {"agree": 128, "disagree": 3, "too_close_to_tell": 22}, "mean_difference": 0.0439, "mean_absolute_difference_as_percent_of_the_mean_size": 10.0, "mean_absolute_difference_in_changes_between_members_as_percent_of_their_mean_size": 15.5}}}, {"quantity": "the energy of forming the vacancy beside the guest and making the hop, over that for the host's own atom, in eV", "methods_and_checks": ["Plane-wave PAW DFT, on paths that a learned potential proposed, in cells of 100 to 120 atoms that learned potentials quenched. The other methods are single points on them, and PBEsol's and RPBE's are scaled to their own volumes. This missed its check. In 14 cases in glasses of metals alone, changes between guests in the main method's mean activation over the host's own atom were set against those in measured activation energies of diffusion (Hahn et al., 1987; Dörner and Mehrer, 1991; Sharma et al., 1994; Faupel et al., 2003). They were off by a mean of 0.28 eV, or 99% of their measured size, and 3 of the 6 over 0.3 eV had the right sign. No barrier, binding, substitution energy or vacancy's energy was checked by itself. Sites differ, and one guest's barriers in one host scatter by a median 60% of their mean."], "members": [{"member": "Li", "r²SCAN": -0.62, "PBEsol": -0.59, "RPBE": -0.66}, {"member": "Be", "note": "Beside this guest, a host atom (Nb) moved into the vacancy, so the guest doesn't make this hop."}, {"member": "B", "note": "Beside this guest, a host atom (Nb) moved into the vacancy, so the guest doesn't make this hop."}, {"member": "Na", "note": "From both sites the guest relaxed to within 1 Å of one place, so it makes no hop between them."}, {"member": "Mg", "r²SCAN": -0.63, "PBEsol": -0.66, "RPBE": -0.68}, {"member": "Al", "r²SCAN": -0.32, "PBEsol": -0.38, "RPBE": -0.38}, {"member": "Si", "note": "Beside this guest, a host atom (Nb) moved into the vacancy, so the guest doesn't make this hop."}, {"member": "P", "note": "Its record lists a doubt.", "r²SCAN": -0.64, "PBEsol": -0.6, "RPBE": -0.62}, {"member": "K", "note": "From both sites the guest relaxed to within 1 Å of one place, so it makes no hop between them."}, {"member": "Ti", "r²SCAN": -0.29, "PBEsol": -0.3, "RPBE": -0.31}, {"member": "V", "r²SCAN": 0.12, "PBEsol": 0.21, "RPBE": 0.1}, {"member": "Cr"}, {"member": "Mn"}, {"member": "Fe"}, {"member": "Co"}, {"member": "Ni", "note": "Beside this guest, a host atom (Nb) moved into the vacancy, so the guest doesn't make this hop."}, {"member": "Cu", "note": "Beside this guest, a host atom (Ni) moved into the vacancy, so the guest doesn't make this hop."}, {"member": "Zn", "r²SCAN": -0.34, "PBEsol": -0.34, "RPBE": -0.42}, {"member": "Ga", "note": "Beside this guest, a host atom (Nb) moved into the vacancy, so the guest doesn't make this hop."}, {"member": "Ge", "note": "Beside this guest, a host atom (Nb) moved into the vacancy, so the guest doesn't make this hop."}, {"member": "Y", "note": "From both sites the guest relaxed to within 1 Å of one place, so it makes no hop between them."}, {"member": "Zr", "r²SCAN": -0.84, "PBEsol": -0.81, "RPBE": -0.77}, {"member": "Mo", "note": "Its record lists a doubt.", "r²SCAN": 0.68, "PBEsol": 0.64, "RPBE": 0.59}, {"member": "Ru", "note": "Beside this guest, a host atom (Ni) moved into the vacancy, so the guest doesn't make this hop."}, {"member": "Rh", "note": "Beside this guest, a host atom (Ni) moved into the vacancy, so the guest doesn't make this hop."}, {"member": "Ag", "r²SCAN": -0.15, "PBEsol": -0.07, "RPBE": -0.24}, {"member": "In", "r²SCAN": -0.59, "PBEsol": -0.6, "RPBE": -0.66}, {"member": "Sn", "note": "Beside the vacancy the guest led to an arrangement that is lower for the host's own atom too, and that gain would count as binding."}, {"member": "Sb", "note": "Beside this guest, a host atom (Nb) moved into the vacancy, so the guest doesn't make this hop."}, {"member": "La", "note": "From both sites the guest relaxed to within 1 Å of one place, so it makes no hop between them."}, {"member": "Hf", "r²SCAN": -0.61, "PBEsol": -0.61, "RPBE": -0.58}, {"member": "Ta", "r²SCAN": 0.15, "PBEsol": 0.13, "RPBE": 0.14}, {"member": "W", "r²SCAN": 0.86, "PBEsol": 0.79, "RPBE": 0.77}, {"member": "Re", "note": "Beside this guest, a host atom (Nb) moved into the vacancy, so the guest doesn't make this hop."}, {"member": "Ir", "note": "Beside this guest, a host atom (Ni) moved into the vacancy, so the guest doesn't make this hop."}, {"member": "Pt", "note": "Beside this guest, a host atom (Ni) moved into the vacancy, so the guest doesn't make this hop."}, {"member": "Au", "r²SCAN": 0.1, "PBEsol": 0.17, "RPBE": 0.0}, {"member": "Bi", "note": "Beside the vacancy the guest led to an arrangement that is lower for the host's own atom too, and that gain would count as binding."}], "agreement": {"margin": 0.05, "all methods": {"on_each_member's_sign": {"agree": 14, "disagree": 0, "too_close_to_tell": 1}, "on_each_pair's_order": {"agree": 89, "disagree": 0, "too_close_to_tell": 16}}, "PBEsol against r²SCAN": {"on_each_member's_sign": {"agree": 15, "disagree": 0}, "on_each_pair's_order": {"agree": 89, "disagree": 0, "too_close_to_tell": 16}, "mean_difference": 0.00667, "mean_absolute_difference_as_percent_of_the_mean_size": 8.4, "mean_absolute_difference_in_changes_between_members_as_percent_of_their_mean_size": 10.2}, "RPBE against r²SCAN": {"on_each_member's_sign": {"agree": 14, "disagree": 0, "too_close_to_tell": 1}, "on_each_pair's_order": {"agree": 89, "disagree": 0, "too_close_to_tell": 16}, "mean_difference": -0.04, "mean_absolute_difference_as_percent_of_the_mean_size": 12.1, "mean_absolute_difference_in_changes_between_members_as_percent_of_their_mean_size": 10.4}}}]}